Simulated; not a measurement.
{"formula": "GdPd2Ge2", "space_group": "I4/mmm", "property": "optical response and colour of a metal", "method": {"name": "r²SCAN", "program": "dft", "known_error": "In our tests on 21 metals, its reflectance near 633 nm missed the measured one by 4 percentage points in the median, but by 19 to 28 in copper, TiN and AuAl₂, and in an earlier test by 38 in VN."}, "notes": ["The spectrum is that of independent particles, without local fields or spin–orbit coupling. The free electrons' damping isn't calculated, but taken as 0.1 eV. The transitions between bands are smeared by 0.1 eV, and their lifetimes, which would smooth peaks and dips, are left out.", "A reflectance is a flat surface's at normal incidence, and the colour is that of its mirror reflection in daylight. They and ε are means over polarisations. The film is free-standing and has that mean ε, and the sunlight is AM1.5G. The sphere is far smaller than the wavelength, and a value for a range is a mean over photon energy.", "These are the figures of the magnetic order that is given, and can change much with that order. The plasma energy and colour can be far off if the moments are false. r²SCAN misplaces the f levels of Gd, so the transitions from or to them are unreliable.", "The lowest plasmon is taken as the first energy at which ε₁ rises through zero with an ε₂ under 2, or under 5 if that zero is sharp. The strongest peak of energy loss can lie far higher. Over 8 eV ε₁ often grazes zero, so the plasmon can be many eV wide, and another zero could have counted. Its energy hasn't been tested against measurement.", "The remaining notes are on the crystal's structure and ground state.", "r²SCAN can choose the wrong magnetic order in a metal."], "values": {"unscreened_plasma_energy_of_free_electrons_eV": 4.85, "least_unscreened_plasma_energy_over_polarisations_eV": 3.89, "polarisation_of_plasmon_and_onset": "along c", "lowest_plasmon_eV": 15.42, "interband_onset_eV": null, "reflectance_percent": {"450 nm": 38, "550 nm": 46, "633 nm": 54, "650 nm": 56}, "permittivity_at_633_nm": {"ε1": -3.9, "ε2": 9.4}, "interband_ε2": {"0.5 eV": 44, "0.75 eV": 38, "1 eV": 24, "1.25 eV": 17, "1.5 eV": 15, "2 eV": 8.9, "3 eV": 9.0, "5 eV": 8.2}, "plasmonic_quality_−ε1/ε2_at_633_nm": 0.41, "colour_CIELAB": {"L*": 74, "a*": 3, "b*": 10, "C*": 10}, "sunlight_absorbed_by_an_opaque_piece_percent": 42, "daylight_through_a_10_nm_film_percent": 44, "width_of_hyperbolic_range_eV": 0.0, "absorption_of_a_small_sphere_in_water_um2_per_um3": {"400 to 700 nm": 24, "700 to 1350 nm": 6.7}, "mean_interband_ε2_from_800_to_2500_nm": 26}, "structure": {"cell": {"a": 4.258, "c": 10.14}, "sites": [["Gd", "2a", 0, 0, 0], ["Pd", "4d", 0, 0.5, 0.25], ["Ge", "4e", 0, 0, 0.3799]], "relaxed_in": "r²SCAN", "starting_structure": "a calculated one from the Materials Project"}, "ground_state": {"method": "r²SCAN", "program": "dft", "energy_above_hull_meV_per_atom": 0, "magnetic_order": "antiferromagnetic"}, "notes_on_the_results": {"notes": ["The free electrons' plasma energy is 4.85 eV (4.1 across c and 6.1 along c). The plasmon is given for light polarised along c, where the crystal conducts best. That polarisation's ε₁ first rises through zero at 2.86 eV, but with an ε₂ of 5.8 that is too damped to count as a plasmon. The lowest zero that is sharp, or has little loss, is the plasmon at 15.42 eV.", "For light polarised along c, the ε₂ of the transitions between bands is already over 1 at 0.3 eV, the lowest energy that is looked at, so no onset is given. A clear window, in which it stays under 1 just above the plasmon, is looked for only where the plasmon lies under 5 eV.", "At 633 nm, by axis, ε is −0.89 + 10i across c and −9.8 + 7.3i along c. Depending on the polarisation, the reflectance runs from 43 to 72%, a contrast of 28 points by the unrounded values.", "The absorption of a small sphere of it in water has no strong, clear peak between 0.5 and 5 eV, but rises to 55 μm² per μm³ by 5 eV. The sphere's plasmon needs ε₁ near −3.5 and a small ε₂.", "From 1.99 eV to 2.85 eV, ε₁ is negative for one polarisation and positive for another, and that is the widest of several such stretches. But to count as hyperbolic it has to be larger in size than ε₂ in both, and no such range is 0.05 eV wide. Within that stretch it comes nearest at 2.59 eV, where ε is 3.7 + 9.7i across c and −2.2 + 5.6i along c."]}, "run_times": {"this_property": ["r²SCAN single point with independent-particle optics (10 atoms, 512 k-points, 98 empty bands, spin-polarised): 2.0 h on 16 vCPUs (AMD EPYC)."]}}